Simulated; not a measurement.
{"fragment": "SiHI2", "formula": "SiHI2", "covered_by": "CO*, 6 in the cell, or 5.7 a nm²", "face": "δ-Ni₂Si(100)", "about": "Part of a network of reactions for the thermal atomic layer deposition of Ni2Si on itself. The slab was cut from the crystal at rev-vdW-DF2's lattice (a = 5.016, b = 3.715, c = 7.040 Å), and is 6.9 Å thick, with its lowest 44% of atoms held and Ni outermost. In rev-vdW-DF2 it had the lowest surface energy, by only 1 to 3%, of 57 endings of 9 low-index faces that aren't polar, each in its smallest cell, at chemical potentials midway between those of the film's equilibria with its two neighbouring solids. In rev-vdW-DF2's tests of this slab with Cl, CO and an adatom, a finer k-mesh than the energies' moved an energy of adsorption by up to 0.007 eV (0.5%), a wider cell (where the site was the same) by 0.009 eV (0.7%), and more held layers by 0.07 eV (5.0%), where the percentages are of those energies' mean size. The film is taken to be this form of the crystal, though it may grow in another, or be amorphous.", "method": "Plane-wave PAW DFT in our DFT code. rev-vdW-DF2 made the structures and vibrations, from starts that learned potentials proposed, and r²SCAN+rVV10, optB88-vdW and RPBE are single points on those structures. optB88-vdW is close kin to rev-vdW-DF2, so their agreement shows little. RPBE has no dispersion, so it binds large fragments too weakly, to the slab and to each other. A star marks what is adsorbed. Energies are electronic, with no zero-point energy unless they say so. PET-MAD ran with D3 dispersion. The slab is Ni48Si24, with its lowest 32 atoms held, in a cell of 1.05 nm² by 22.5 Å, with a dipole correction. Its k-mesh is 2×2 shifted for structures and 3×3 for energies, which are extrapolated from a Gaussian smearing of 0.2 eV. Each energy had a search for lower electronic states. rev-vdW-DF2's also tested for a magnet, and the other methods have spin only where it found one. In a bond or a structure the slab's atoms are marked (s) and the layer's (l), and z is from the slab's highest atom under the layer alone. Atoms count as bonded within 1.22 times the sum of their covalent radii plus 0.1 Å, and hollows of different stacking aren't told apart. Wavenumbers are with the slab held still, so by the reduced mass the stretch of a bond to one of its atoms is too low, by up to about half where that atom is much the lighter. The layer is held still too, so the stretch of a heavy atom's bond to one of its light atoms can be several times too low. The layer's copies are spectators, and whatever the equation names is added to them. Every structure has that same count, which stay whole on the slab but are arranged anew, and its energy is taken against the layer alone, as its own search arranged it, which needn't be the lowest way. What is added can squeeze the spectators into the rest of a small cell, which can cost more than on a wide face at this coverage. Only a metal atom that is added, bare or in a complex, may bond to spectators, and not if one of its ligands is their like. Any other bond to one counts as another species, and so as another step. Whether such a layer would form, or last at a process's temperature, isn't tested here.", "the_layer_alone_in_rev-vdW-DF2": {"copies_by_their_bonds": {"C to 1 Ni": 6}}, "known_errors": ["Against 9 binding energies of H, O and small molecules on Ru, Rh and Ir, derived from measurements, the mean absolute error was 0.33 eV (29% of the mean size) in rev-vdW-DF2, 0.49 (43%) in r²SCAN+rVV10, 0.33 (29%) in optB88-vdW and 0.29 (25%) in RPBE. In rev-vdW-DF2, all of them were too strong. RPBE's error is mostly that of NH₃ and two alkanes, which it binds too weakly or not at all. In rev-vdW-DF2, 7 differences between them of over 0.2 eV (0.61 on average) were 25% off, and 100% had the right sign. So rev-vdW-DF2 missed our pass mark (0.2 eV and 25%, with differences under 50% off and 85% right in sign). Trends between faces are barely tested. No measured case had a halogen, a precursor or a large ligand, or was on Mo or a compound.", "That check is of clean faces. Among spectators only two values were checked, water's binding among O on Ru and CO's barrier to burning among O on Rh (with 0.44 of a layer, against the measured 0.5), and the mean absolute error was 0.18 eV (20% of the mean size) in rev-vdW-DF2, 0.33 (37%) in r²SCAN+rVV10, 0.18 (21%) in optB88-vdW and 0.27 (30%) in RPBE. These are too few for a pass.", "A lower arrangement may exist. A fragment that is no step's reactant has seldom had such a start.", "Of 161 random states and tops on covered faces, a search twice as long from another seed found one lower by over 0.1 eV for 29 (18%), by 1.12 eV at most, and only a higher one for 25. It found one for 1 of the 2 that had none.", "In 14 random cases with no spin in the narrower cells, VASP's r²SCAN+rVV10 gave the saddles' heights over their two ends within 0.008 eV of this program's on average (1.0% of their mean size), and 0.04 eV at worst."], "search": "The learned potential PET-MAD relaxed 64 starts, and then 32 changes to the lowest. Some were set aside, as it broke up (8 starts); it bonded to a spectator (1 start). Another learned potential relaxed the lowest again. DFT relaxed 5 of the proposed structures.", "reaction": "2 HI(g) + SiH4(g) → SiHI2* + 2.5 H2(g)", "its_energy_eV": {"covered": {"rev-vdW-DF2": -3.12, "r²SCAN+rVV10": -3.42, "optB88-vdW": -3.12, "RPBE": -1.45, "range": "1.97 eV, 71% of their mean size (0.30 eV without RPBE)", "signs": "agree"}, "clean": {"rev-vdW-DF2": -3.98, "r²SCAN+rVV10": -4.37, "optB88-vdW": -3.83, "RPBE": -2.77}}, "rise_from_the_clean_face_eV": {"rev-vdW-DF2": 0.86, "r²SCAN+rVV10": 0.95, "optB88-vdW": 0.71, "RPBE": 1.32, "range": "0.61 eV, 64% of their mean size (0.24 eV without RPBE)", "signs": "agree"}, "in_rev-vdW-DF2": {"bonded": "I to 1 Ni (×2); Si to 3 Ni and 2 Si", "bonded_on_the_clean_face": "I to 1 Ni (×2); Si to 3 Ni", "bonds_to_the_slab_Å": {"I1–Ni(s)": [2.57], "Si2–Ni(s)": [2.29, 2.29, 2.51], "Si2–Si(s)": [2.93, 2.93], "I4–Ni(s)": [2.57]}, "own_bonds_Å": {"I1–Si2": 2.67, "Si2–H3": 1.49, "Si2–I4": 2.66}, "bader_charge_e": 0.16, "bader_charges_e": {"I1": -0.25, "Si2": 1.28, "H3": -0.62, "I4": -0.25}, "work_function_eV": {"the_layer_alone": 5.7, "with_it": 5.44}, "wavenumbers_cm-1": "37 51 62 72 106 112 215 265 310 658 735 2176", "to_the_nearest_spectators_Å": ["H3–C(l) 2.70", "H3–C(l) 2.70", "I1–C(l) 3.54"], "structure_Å": "I1 0.00 0.00 2.58; Si2 0.93 -1.98 1.05; H3 -0.04 -3.00 1.53; I4 2.95 -2.79 2.58; Ni(s) 0.33 -0.02 0.03; Ni(s) 1.01 -1.90 -1.46; Si(s) -1.24 -1.51 -0.86; Si(s) 1.51 -4.12 -0.86; Ni(s) 2.92 -2.47 0.03; C(l) -2.73 -2.90 1.39; C(l) 0.21 -5.68 1.39; C(l) 2.44 2.24 1.33"}, "doubts": ["Some of these results are doubtful; see the notes after them."], "notes_on_the_results": {"doubts": ["In rev-vdW-DF2 1 of 6 starts of SiHI2* on the clean face didn't stay as they were. The lowest of those became SiHI* + I*, 0.05 eV below the given state, which may be short-lived."]}, "run_times": ["a search for a fragment's layers with the learned potential PET-MAD (112 atoms): 4,357 s on 16 vCPUs (AMD EPYC).", "anneals by molecular dynamics, and relaxations with a learned potential, and not DFT (84 atoms): 110 s on one shared H100.", "relaxations with a learned potential, and not DFT, 2 runs (84 to 88 atoms): 2 s each on one shared H100.", "rev-vdW-DF2 relaxation of a slab in our DFT code, 10 runs (84 to 88 atoms): 69 to 353 s each on 16 vCPUs (AMD EPYC, Intel Xeon).", "rev-vdW-DF2 single point on a slab in our DFT code, with a search for lower electronic states, 4 runs (84 to 88 atoms): 34 to 711 s each on 16 vCPUs (AMD EPYC, Intel Xeon).", "a search for a fragment's poses with the learned potential PET-MAD (76 atoms): 546 s on 16 vCPUs (AMD EPYC).", "a search for a fragment's poses among spectators with the learned potential PET-MAD (88 atoms): 671 s on 16 vCPUs (Intel Xeon).", "r²SCAN+rVV10 single point on a slab in our DFT code, with a search for lower electronic states, 2 runs (84 to 88 atoms): 208 to 385 s each on 16 vCPUs (AMD EPYC, Intel Xeon).", "optB88-vdW single point on a slab in our DFT code, with a search for lower electronic states, 2 runs (84 to 88 atoms): 49 to 62 s each on 16 vCPUs (AMD EPYC).", "RPBE single point on a slab in our DFT code, with a search for lower electronic states, 2 runs (84 to 88 atoms): 42 to 54 s each on 16 vCPUs (AMD EPYC, Intel Xeon).", "rev-vdW-DF2 force constants of an adsorbate by finite differences in our DFT code (88 atoms): 278 s on 16 vCPUs (AMD EPYC)."]}